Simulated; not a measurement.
{"formula": "Ba4CaInAl5", "space_group": "P-6m2", "property": "electric field gradients and quadrupole couplings", "method": {"name": "r²SCAN", "program": "dft", "known_error": "In our tests on 74 crystals, 83 quadrupole couplings of various elements lay typically 10% from the measured ones, and within 25% four times in five, though small ones can be far off."}, "notes": ["The gradients are for atoms at rest. Vzz is the tensor's principal value of largest size. A coupling is the size of eQVzz/h, for the isotope's tabulated quadrupole moment Q (Stone, IAEA, INDC(NDS)-0833, 2021). A site's number counts its element's sites in the structure's order.", "Spin–orbit coupling is left out, which can move the gradients at and beside In. In our tests it moved some heavy elements' by next to nothing, and Bi's in Bi₂Se₃ by over half."], "caution": "Some of these results are doubtful; see the notes after them.", "values": {"sites": {"Ba1": {"Vzz_1e21_V_per_m2": 2.37, "asymmetry": 0.0, "isotope": "137Ba", "quadrupole_coupling_size_MHz": 13.5, "highest_NQR_line_MHz": 6.75}, "Ba2": {"Vzz_1e21_V_per_m2": -3.64, "asymmetry": 0.0, "isotope": "137Ba", "quadrupole_coupling_size_MHz": 20.8, "highest_NQR_line_MHz": 10.4}, "Ca": {"Vzz_1e21_V_per_m2": -0.46, "asymmetry": 0.0, "isotope": "43Ca", "quadrupole_coupling_size_MHz": 0.453, "highest_NQR_line_MHz": 0.097}, "In": {"Vzz_1e21_V_per_m2": 4.87, "asymmetry": 0.0, "isotope": "115In", "quadrupole_coupling_size_MHz": 90.9, "highest_NQR_line_MHz": 15.2}, "Al1": {"Vzz_1e21_V_per_m2": 0.13, "asymmetry": 0.0, "Vzz_axis": "along c", "isotope": "27Al", "quadrupole_coupling_size_MHz": 0.478, "highest_NQR_line_MHz": 0.143}, "Al2": {"Vzz_1e21_V_per_m2": -0.98, "asymmetry": 0.47, "Vzz_axis": "along c", "isotope": "27Al", "quadrupole_coupling_size_MHz": 3.48, "highest_NQR_line_MHz": 1.0}}}, "structure": {"cell": {"a": 6.048, "c": 10.885}, "sites": [["Ba", "2g", 0, 0, 0.3264], ["Ba", "2h", "1/3", "2/3", 0.1958], ["Ca", "1e", "2/3", "1/3", 0], ["In", "1a", 0, 0, 0], ["Al", "2i", "2/3", "1/3", 0.3207], ["Al", "3k", 0.4868, 0.5132, 0.5]], "relaxed_in": "r²SCAN", "starting_structure": "a calculated one from the Open Quantum Materials Database"}, "ground_state": {"method": "r²SCAN", "program": "dft", "energy_above_hull_meV_per_atom": 7, "magnetic_order": "none"}, "notes_on_the_results": {"notes": ["By Löwdin's projections, Al1's p orbital along the axis of Vzz holds 0.79 electrons, and the two across it 0.72 each on average; Al2's p orbital along the axis of Vzz holds 0.77 electrons, and the two across it 0.70 each on average. These counts move charge from anions to cations, so they compare only between sites with like neighbours, and to about 0.03 electron. In our tests an imbalance of under 0.2 electron followed the gradient poorly.", "At Ba1, Ba2, Ca and In, a coarser mesh of k-points may change the gradient by up to a quarter, or by 0.04 × 10²¹ V/m² where it is small."]}, "run_times": {"this_property": ["r²SCAN single point with electric field gradients (11 atoms, 726 k-points): 11 s on 16 vCPUs (AMD EPYC).", "r²SCAN single point with electric field gradients (11 atoms, 320 k-points): 24 s on 4 vCPUs (AMD EPYC).", "r²SCAN single point (11 atoms, 320 k-points): 25 s on 4 vCPUs (AMD EPYC).", "Together these used 6.2 vCPU-minutes."]}}